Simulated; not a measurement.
{"formula": "La4Ir2Sn", "space_group": "Cmcm", "property": "orbital make-up of the electronic states", "method": {"name": "r²SCAN, with Löwdin's projections of the states", "program": "our DFT code", "known_error": "In our tests on 61 crystals, our DFT code and VASP agreed within 0.05 eV on a centre and 1 point on a share nine times in ten, but another choice of orbitals often changes a share by 10 to 60% of itself, and typically moves a centre by 0.1 eV, or by 0.3 for an early metal's d and 0.7 for a metal's p."}, "notes": ["Our DFT code projects the states on free atoms' orbitals, made orthogonal by Löwdin's method, and our own script averages over energy, so counts and shares are approximate.", "A shell's centre is the mean energy of the middle 80% of its filled states, over all its element's atoms, and its marks are the means around their 10% and 90% points. Its count includes its share of the bonds, so a formally empty shell has one too.", "Energies are from the Fermi level, and states are counted down to −12 eV, or −17 for La 5d, Sn 5s and Sn 5p. A shell may have gaps between its marks, so its centre is a mean and needn't be a level. Weight in a distant band can pull a mark far out, and the centre too.", "Densities of states are of both spins, and are converged to about 5%, except beside narrow peaks and in dips. Those at the Fermi level are averaged over about 0.1 eV, so beside a steep edge they take in its tail.", "The rest of the states lies in shells that aren't named, such as most elements' outer s, or in no orbital, as between the atoms. Most metals' empty p shells aren't projected on, so their neighbours' counts and shares take in part of that weight.", "The d shell of La is wide enough to take in part of the neighbours' states, so its weight in the filled states and at the Fermi level can be too high.", "The f shell of La is empty in the free atom, so its count is mixed in from other states, and its weight in the filled states and at the Fermi level depends much on the projection.", "These states are calculated without spin–orbit coupling, which would split Ir 5d and Sn 5p."], "values": {"filled_shells": {"La 5d": {"electrons_per_atom": 2.0, "centre_eV": -2.27, "lower_mark_eV": -4.0, "upper_mark_eV": -0.4}, "La 4f": {"electrons_per_atom": 0.2, "centre_eV": -2.0, "lower_mark_eV": -3.1, "upper_mark_eV": -0.4}, "Ir 5d": {"electrons_per_atom": 8.0, "centre_eV": -2.64, "lower_mark_eV": -3.3, "upper_mark_eV": -1.9}, "Sn 5s": {"electrons_per_atom": 1.4, "centre_eV": -6.83, "lower_mark_eV": -7.0, "upper_mark_eV": -5.9}, "Sn 5p": {"electrons_per_atom": 3.0, "centre_eV": -1.34, "lower_mark_eV": -2.7, "upper_mark_eV": -0.5}}, "states_at_the_fermi_level_per_eV_per_atom": 0.75, "mean_states_per_eV_per_atom_in_ranges_from_the_fermi_level": {"−1.5 to 0 eV": 0.59, "−0.3 to 0 eV": 0.58, "0 to 0.3 eV": 0.83, "0 to 1.5 eV": 1.01}, "shares_at_the_fermi_level_percent": {"La 5d": 61, "Sn 5p": 9, "La 4f": 5, "Ir 5d": 4, "the rest": 20}, "states_at_the_fermi_level_per_eV_per_atom_of_its_element": {"La 5d": 0.8, "La 4f": 0.071, "Ir 5d": 0.11, "Sn 5s": 0.018, "Sn 5p": 0.49}}, "structure": {"cell": {"a": 4.427, "b": 13.763, "c": 14.048}, "sites": [["La", "4a", 0, 0, 0], ["La", "4c", 0, 0.4419, 0.25], ["La", "8f", 0, 0.2721, 0.6084], ["Ir", "8f", 0, 0.3707, 0.0627], ["Sn", "4c", 0, 0.1139, 0.25]], "relaxed_in": "r²SCAN", "starting_structure": "a calculated one from the Alexandria database"}, "ground_state": {"method": "r²SCAN", "program": "our DFT code", "energy_above_hull_meV_per_atom": 43, "magnetic_order": "none"}, "notes_on_the_results": {"notes": ["Within 1.5 eV of the Fermi level the density of states, per eV and atom and averaged over about 0.1 eV, is highest (1.40) at +1.35 eV. Within 1.5 eV of the Fermi level it is lowest (0.24) at −0.70 eV."]}, "run_times": {"this_property": ["Our DFT code, r²SCAN single point with density of states (14 atoms, 243 k-points, 1,280-point k-mesh for the density of states): 92 s on 16 vCPUs (AMD EPYC)."]}}